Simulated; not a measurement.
{"formula": "RhPd2Cu", "space_group": "P4/mmm", "property": "magnetic moments under pressure", "method": {"name": "r²SCAN, from cells of slightly less and more volume with the shape and atoms relaxed, at 0 K", "program": "dft", "known_error": "In our tests of r²SCAN on three strongly magnetic metals, the net moment's fall with pressure was within 12% of the measured one in two of them, but three times too small in YFe₂, and in 29 crystals whose d ln m/d ln V was 1 or more, another meta-GGA found no magnetic order in half, and typically differed by a factor of two in the rest."}, "notes": ["The remaining notes are on the crystal's structure and ground state.", "r²SCAN can give a metal moments that are too large, or that the real one lacks, and can choose the wrong order."], "caution": "The crystal's structure or ground state is in some doubt; see the notes after the results.", "structure": {"cell": {"a": 2.738, "c": 7.413}, "sites": [["Rh", "1a", 0, 0, 0], ["Pd", "2h", 0.5, 0.5, 0.2611], ["Cu", "1b", 0, 0, 0.5]], "relaxed_in": "r²SCAN", "starting_structure": "a calculated one from the Alexandria database"}, "values": {"log_moment_slope_with_log_volume": 0.91, "hydrostatic_bulk_modulus_GPa": 192}, "ground_state": {"method": "r²SCAN", "program": "dft", "energy_above_hull_meV_per_atom": 58, "magnetic_order": "ferromagnetic"}, "notes_on_the_results": {"notes": ["With 2% less and more volume (steps of 0.02 in ln V), and the shape and atoms relaxed, in the same magnetic order, the pressure changes by +4.05 and −3.63 GPa, which is a bulk modulus of 192 GPa. Each 1% of volume changes a by 0.31% and c by 0.38%.", "The integral of the spin density's size, which is 0.52 μB per atom, changes by −1.77% when squeezed and by +1.88% when stretched, so d ln m/d ln V is 0.91. The net moment changes by −0.028 and +0.030 μB per formula unit.", "The remaining notes are on the crystal's structure and ground state.", "The ground state leaves out spin–orbit coupling, which is strong on Rh, and can change or remove the moments, and with them the order and any gap."]}, "run_times": {"this_property": ["r²SCAN relaxation in a fixed cell, 7 runs (4 atoms, 3,888 k-points, spin-polarised): from 6 s to 25 s (both of those: 1 step) on 16 vCPUs, summing to 1.9 min."]}}